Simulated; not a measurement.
{"formula": "PTeCl9", "space_group": "Ima2", "property": "electric field gradients and quadrupole couplings", "method": {"name": "r²SCAN+rVV10", "program": "dft", "known_error": "In our tests on 74 crystals, 83 quadrupole couplings of various elements lay typically 10% from the measured ones, and within 25% four times in five, though small ones can be far off."}, "notes": ["The gradients are for atoms at rest. Vzz is the tensor's principal value of largest size. A coupling is the size of eQVzz/h, for the isotope's tabulated quadrupole moment Q (Stone, IAEA, INDC(NDS)-0833, 2021). A site's number counts its element's sites in the structure's order.", "Spin–orbit coupling is left out, which can move the gradients at and beside Te. In our tests it moved some heavy elements' by next to nothing, and Bi's in Bi₂Se₃ by over half.", "The remaining notes are on the crystal's structure and ground state.", "The gap of a halide in r²SCAN+rVV10 is typically 25 to 35% too narrow, by our tests."], "structure": {"cell": {"a": 16.646, "b": 12.184, "c": 11.989}, "sites": [["P", "8c", 0.0094, 0.2237, 0], ["Te", "4b", 0.25, 0.035, 0.2921], ["Te", "4b", 0.25, 0.5984, 0.2144], ["Cl", "4b", 0.25, 0.0987, 0.7195], ["Cl", "4b", 0.25, 0.1252, 0.1121], ["Cl", "4b", 0.25, 0.199, 0.4011], ["Cl", "4b", 0.25, 0.5828, 0.9836], ["Cl", "4b", 0.25, 0.6105, 0.4129], ["Cl", "4b", 0.25, 0.6732, 0.6932], ["Cl", "8c", 0.0525, 0.6304, 0.6006], ["Cl", "8c", 0.0635, 0.6848, 0.9145], ["Cl", "8c", 0.0721, 0.1293, 0.9004], ["Cl", "8c", 0.0822, 0.1836, 0.5855], ["Cl", "8c", 0.098, 0.5884, 0.2159], ["Cl", "8c", 0.0985, 0.0462, 0.2895]], "relaxed_in": "r²SCAN+rVV10", "starting_structure": "a measured one from the Crystallography Open Database"}, "values": {"sites": {"P": {"Vzz_1e21_V_per_m2": 0.49, "asymmetry": 0.72}, "Te1": {"Vzz_1e21_V_per_m2": -7.5, "asymmetry": 0.24}, "Te2": {"Vzz_1e21_V_per_m2": -10.9, "asymmetry": 0.29}, "Cl1": {"Vzz_1e21_V_per_m2": 24.4, "asymmetry": 0.04, "Vzz_axis": "along b (towards a neighbouring Te)", "isotope": "35Cl", "quadrupole_coupling_size_MHz": 48.2, "highest_NQR_line_MHz": 24.1}, "Cl2": {"Vzz_1e21_V_per_m2": 23.2, "asymmetry": 0.08, "Vzz_axis": "towards a neighbouring Te", "isotope": "35Cl", "quadrupole_coupling_size_MHz": 45.8, "highest_NQR_line_MHz": 22.9}, "Cl3": {"Vzz_1e21_V_per_m2": 25.3, "asymmetry": 0.04, "Vzz_axis": "towards a neighbouring Te", "isotope": "35Cl", "quadrupole_coupling_size_MHz": 49.9, "highest_NQR_line_MHz": 25.0}, "Cl4": {"Vzz_1e21_V_per_m2": 17.0, "asymmetry": 0.04, "Vzz_axis": "towards a neighbouring Te", "isotope": "35Cl", "quadrupole_coupling_size_MHz": 33.6, "highest_NQR_line_MHz": 16.8}, "Cl5": {"Vzz_1e21_V_per_m2": 25.6, "asymmetry": 0.0, "Vzz_axis": "along c (towards a neighbouring Te)", "isotope": "35Cl", "quadrupole_coupling_size_MHz": 50.6, "highest_NQR_line_MHz": 25.3}, "Cl6": {"Vzz_1e21_V_per_m2": 15.0, "asymmetry": 0.06, "Vzz_axis": "at 13° to its shortest bond (to Te)", "isotope": "35Cl", "quadrupole_coupling_size_MHz": 29.7, "highest_NQR_line_MHz": 14.9}, "Cl7": {"Vzz_1e21_V_per_m2": 32.4, "asymmetry": 0.03, "Vzz_axis": "towards a neighbouring P", "isotope": "35Cl", "quadrupole_coupling_size_MHz": 63.9, "highest_NQR_line_MHz": 32.0}, "Cl8": {"Vzz_1e21_V_per_m2": 32.5, "asymmetry": 0.02, "Vzz_axis": "towards a neighbouring P", "isotope": "35Cl", "quadrupole_coupling_size_MHz": 64.2, "highest_NQR_line_MHz": 32.1}, "Cl9": {"Vzz_1e21_V_per_m2": 32.2, "asymmetry": 0.03, "Vzz_axis": "towards a neighbouring P", "isotope": "35Cl", "quadrupole_coupling_size_MHz": 63.6, "highest_NQR_line_MHz": 31.8}, "Cl10": {"Vzz_1e21_V_per_m2": 32.5, "asymmetry": 0.03, "Vzz_axis": "towards a neighbouring P", "isotope": "35Cl", "quadrupole_coupling_size_MHz": 64.3, "highest_NQR_line_MHz": 32.1}, "Cl11": {"Vzz_1e21_V_per_m2": 17.3, "asymmetry": 0.06, "Vzz_axis": "along a (towards a neighbouring Te)", "isotope": "35Cl", "quadrupole_coupling_size_MHz": 34.1, "highest_NQR_line_MHz": 17.1}, "Cl12": {"Vzz_1e21_V_per_m2": 16.4, "asymmetry": 0.09, "Vzz_axis": "along a (towards a neighbouring Te)", "isotope": "35Cl", "quadrupole_coupling_size_MHz": 32.3, "highest_NQR_line_MHz": 16.2}}}, "ground_state": {"method": "r²SCAN+rVV10", "program": "dft", "energy_above_hull_meV_per_atom": 0, "magnetic_order": "none"}, "notes_on_the_results": {"notes": ["By Löwdin's projections, Cl10's p orbital along the axis of Vzz holds 1.33 electrons, and the two across it 1.88 each on average; Cl7's p orbital along the axis of Vzz holds 1.34 electrons, and the two across it 1.88 each on average; Cl8's p orbital along the axis of Vzz holds 1.33 electrons, and the two across it 1.87 each on average. These counts move charge from anions to cations, so they compare only between sites with like neighbours, and to about 0.03 electron. In our tests such counts followed large changes of a gradient, but not always those of about 10%."]}, "run_times": {"this_property": ["r²SCAN+rVV10 single point with electric field gradients (44 atoms, 45 k-points): 50 s on 16 vCPUs (AMD EPYC).", "r²SCAN+rVV10 single point (44 atoms, 45 k-points): 79 s on 16 vCPUs (AMD EPYC).", "Together these used 34 vCPU-minutes."]}}